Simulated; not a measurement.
{"formula": "MgGeF6", "space_group": "Fm-3m", "property": "Bader charges", "method": {"name": "r²SCAN, with Bader's analysis of the density", "program": "our DFT code", "known_error": "In our tests on over 100 crystals, our DFT code's and VASP's mean charges of an element differed by 0.01 e in the median, and by about 0.3 e at most, in perchlorates, where our DFT code's match a calculation with all the electrons."}, "notes": ["A Bader charge is not an oxidation state: in a salt it's usually smaller, and in an alloy it also counts how the atoms share the space.", "Our own script averages the atoms' charges, and gives any maximum of the density on a bond between two like atoms of a non-metal or metalloid to those atoms.", "The remaining notes are on the crystal's structure and ground state.", "The gap of a halide in r²SCAN is typically 25 to 35% too narrow, by our tests."], "caution": "The crystal's structure or ground state is in some doubt; see the notes after the results.", "values": {"mean_charges_e": {"Mg": 1.82, "Ge": 2.87, "F": -0.78}, "mean_basin_volumes_Å3": {"Mg": 4.5, "Ge": 5.3, "F": 15.0}}, "structure": {"cell": {"a": 7.533}, "sites": [["Mg", "4a", 0, 0, 0], ["Ge", "4b", 0.5, 0.5, 0.5], ["F", "24e", 0.262, 0, 0]], "relaxed_in": "r²SCAN", "starting_structure": "a calculated one from the Open Quantum Materials Database"}, "ground_state": {"method": "r²SCAN", "program": "our DFT code", "energy_above_hull_meV_per_atom": 14, "magnetic_order": "none"}, "notes_on_the_results": {"notes": ["The basins leave out 7% of the cell, where the density is under 0.001 electrons per bohr³.", "The remaining notes are on the crystal's structure and ground state.", "The crystal lies 14 meV per atom above another structure of this formula, one built by analogy with a form of MgSnF₆, in space group R-3."]}, "run_times": {"this_property": ["Our DFT code, r²SCAN single point with Bader charges (8 atoms, 7×7×7 k-mesh): 5 s on 4 vCPUs (AMD EPYC)."]}}